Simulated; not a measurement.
{"formula": "CeAg2CuCl8", "space_group": "P-1", "property": "refractive index and optical absorption", "method": {"name": "r²SCAN+rVV10 by independent particles, moved to HSE06's gap, without excitons, local fields, phonons or spin–orbit coupling", "program": "dft", "known_error": "We have no test on magnets, and in our tests on 54 other crystals with direct gaps over 1.2 eV, it missed the refractive index measured below the gap by 3% on average."}, "notes": ["The onsets share the error of HSE06's gap. In our tests on 44 magnetic insulators of 3d metals, HSE06 missed the measured gap, mostly an edge of absorption, by 0.7 eV on average, and was usually too wide.", "The remaining notes are on the crystal's structure and ground state.", "r²SCAN binds monovalent Cu in halides too weakly against divalent Cu and the metal, by 0.3 to 0.5 eV for each Cu atom in our tests against measurement. So it makes the real CuCl, CuBr and CuI unstable, and halides with less Cu too stable.", "Without a U, the gap in r²SCAN+rVV10 of a compound with moments on an open d shell can be several times too narrow.", "r²SCAN+rVV10 can choose the wrong magnetic order, or give one to a crystal that really has none."], "caution": "Some of these results are doubtful; see the notes after them.", "structure": {"cell": {"a": 6.037, "b": 6.283, "c": 7.629, "alpha": 87.63, "beta": 87.83, "gamma": 86.25}, "sites": [["Ag", "2i", 0.5083, 0.5123, 0.7236], ["Ce", "1a", 0, 0, 0], ["Cu", "1b", 0, 0, 0.5], ["Cl", "2i", 0.2213, 0.1456, 0.2694], ["Cl", "2i", 0.2572, 0.1613, 0.7541], ["Cl", "2i", 0.2567, 0.6481, 0.0037], ["Cl", "2i", 0.2266, 0.691, 0.5033]], "relaxed_in": "r²SCAN+rVV10", "starting_structure": "a calculated one from the Alexandria database"}, "values": {"refractive_index_at_long_wavelengths": 2.41, "electronic_permittivity": 5.8, "refractive_index_at_589_nm": 2.17, "refractive_index_at_589_nm_by_polarisation": {"at 45° from a": 1.99, "at 23° from c": 2.21, "at 48° from b": 2.93}, "birefringence_at_long_wavelengths": 0.604, "birefringence_at_589_nm": 0.944, "abbe_number": null, "onset_of_direct_absorption_at_1_per_μm_eV": 1.61, "onset_above_band_gap_eV": 0.02, "onset_of_direct_absorption_at_10_per_μm_eV": 1.64, "direct_absorption_at_589_nm_per_μm": 29, "efficiency_of_an_ideal_solar_cell_0.5_μm_thick_by_direct_absorption_percent": 29.9}, "ground_state": {"method": "r²SCAN+rVV10", "program": "dft", "energy_above_hull_meV_per_atom": 42, "magnetic_order": "antiferromagnetic"}, "notes_on_the_results": {"notes": ["Every transition is moved up by 1.05 eV, which makes the least direct gap 1.61 eV, as in HSE06. That is also its band gap, to within 0.02 eV.", "The transition across r²SCAN+rVV10's least direct gap is weak: its Kane energy 2|p|²/m is 0.08 eV, as a mean over polarisations. No transition at that point up to 3.0 eV higher has a mean Kane energy of 1 eV. But absorption is strong just above that gap, so the transition across the least direct gap doesn't describe the edge.", "The polarisations' onsets lie close together: their spread, from where one reaches 1 per μm to where all do, is 0.06 eV.", "Up to 9 eV, the mean ε₂, smoothed by 0.1 eV, has peaks of 6.9 at 2.0 eV, 1.8 at 3.7 eV and 1.9 at 5.7 eV.", "Light of 589 nm lies above the direct gap, so the index there is the real part of a complex one, which we haven't tested and which can change fast with the wavelength. The mean index doesn't rise from 656 nm to 486, where it is 2.79 and 1.97, so it has no Abbe number.", "Sunlight (AM1.5G) offers 25.7 mA/cm² above the band gap of 1.59 eV, of which a film 500 nm thick on a mirror, with no reflection at its front, absorbs 25.1. With only the radiative loss of a perfect absorber with that gap, a film's efficiency would be 29.9%. That is as uncertain as the absorption near the edge.", "The shift exceeds the gap that it corrects, so the strength of the absorption near the edge is uncertain. Where that absorption is strong, the index is uncertain too, even at long wavelengths. In a magnet one shift for all transitions is crude, and those within an ion's own shell, which colour many such crystals, are missing. r²SCAN+rVV10 misplaces the f levels of Ce, so the transitions from or to them are unreliable.", "The remaining notes are on the crystal's structure and ground state.", "The crystal's relaxation moved far from the starting structure."]}, "run_times": {"this_property": ["HSE06 single point with band energies (24 atoms, 18 k-points, bands at 7 k-points, spin-polarised): 13 min on 32 vCPUs (Intel Xeon).", "r²SCAN+rVV10 single point with independent-particle optics, 2 runs (24 atoms, 72 k-points, spin-polarised): 3.0 min (1 k-point for the optics, 60 empty bands) and 79 min (130 empty bands, k·p interpolation between the k-points) on 16 vCPUs (Intel Xeon).", "Together these used 29 vCPU-hours."]}}